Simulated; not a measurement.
{"formula": "AgC6F5", "space_group": "Cmcm", "property": "Bader charges", "method": {"name": "r²SCAN+rVV10, with Bader's analysis of the density", "program": "our DFT code", "known_error": "In our tests on over 100 crystals, our DFT code's and VASP's mean charges of an element differed by 0.01 e in the median, and by about 0.3 e at most, in perchlorates, where our DFT code's match a calculation with all the electrons."}, "notes": ["Sites are numbered by element in the order of the structure's list, and are given only where an element's atoms differ by 0.05 e or more.", "A Bader charge is not an oxidation state: in a salt it's usually smaller, and in an alloy it also counts how the atoms share the space.", "Our own script averages the atoms' charges, and gives any maximum of the density on a bond between two like atoms of a non-metal or metalloid to those atoms.", "The remaining notes are on the crystal's structure and ground state.", "r²SCAN+rVV10 puts Cu's and Ag's filled d levels too high, so such a compound's gap is typically 1 to 2 eV too narrow, and can close."], "values": {"mean_charges_e": {"Ag": 0.45, "C": 0.49, "F": -0.68}, "charges_of_unlike_sites_e": {"C1": -0.12, "C2": 0.65, "C3": 0.56, "C4": 0.64}, "mean_basin_volumes_Å3": {"Ag": 22.7, "C": 8.4, "F": 14.5}}, "structure": {"cell": {"a": 9.678, "b": 11.279, "c": 5.517}, "sites": [["Ag", "4a", 0, 0, 0], ["C", "4c", 0, 0.1503, 0.25], ["C", "4c", 0, 0.4008, 0.25], ["C", "8g", 0.1216, 0.2168, 0.25], ["C", "8g", 0.1239, 0.3393, 0.25], ["F", "4c", 0, 0.5186, 0.25], ["F", "8g", 0.2429, 0.3996, 0.25], ["F", "8g", 0.245, 0.1619, 0.25]], "relaxed_in": "r²SCAN+rVV10", "starting_structure": "a measured one from the Crystallography Open Database"}, "ground_state": {"method": "r²SCAN+rVV10", "program": "our DFT code", "energy_above_hull_meV_per_atom": 391, "magnetic_order": "none"}, "notes_on_the_results": {"notes": ["The basins leave out 3% of the cell, where the density is under 0.001 electrons per bohr³."]}, "run_times": {"this_property": ["Our DFT code, r²SCAN+rVV10 single point with Bader charges (24 atoms, 128 k-points): 12 s on 16 vCPUs (AMD EPYC)."]}}